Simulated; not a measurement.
{"formula": "CaV2O4", "space_group": "P2_1/c", "property": "vacancy", "of": {"defect": "O vacancy", "site": ["O", "4e", 0.2495, 0.5722, 0.0807], "charge": 0}, "method": {"name": "r²SCAN+U (U = 1 eV on V) supercell, relaxed in a fixed cell", "program": "dft"}, "notes": ["It is in an antiferromagnetic supercell of 112 atoms that repeats every 10.9 Å.", "With a U, the energy of elemental O has a shift that is fitted to measured formation enthalpies.", "In the compound the chemical potential of O is at most its element's, and wherever it is lower, the vacancy costs less by as much.", "Only the neutral defect was calculated, though in a crystal with a gap a charged one may cost less.", "An element's sites are numbered in the order in which the structure lists them.", "The remaining notes are on the crystal's structure and ground state.", "In our tests on oxides, the gap in r²SCAN with a U missed measured ones by 0.5 eV on average, and was about as often too wide as too narrow.", "r²SCAN+U can choose the wrong magnetic order, or give one to a crystal that really has none.", "With a U, an order of the d orbitals can distort a crystal far more than it really does."], "structure": {"cell": {"a": 3.022, "b": 10.664, "c": 9.205, "beta": 90.95}, "sites": [["Ca", "4e", 0.2388, 0.154, 0.2455], ["V", "4e", 0.2512, 0.1124, 0.5673], ["V", "4e", 0.2543, 0.6042, 0.5803], ["O", "4e", 0.223, 0.2185, 0.9788], ["O", "4e", 0.2495, 0.5722, 0.0807], ["O", "4e", 0.2604, 0.5254, 0.3821], ["O", "4e", 0.2699, 0.6632, 0.7897]], "relaxed_in": "r²SCAN+U (U = 1 eV on V)", "starting_structure": "a measured one from the Crystallography Open Database"}, "values": {"formation_energy_with_its_atom_put_in_its_element_eV": 5.94, "element_as": "O₂'s fitted energy", "change_of_net_moment_muB": 0.0}, "ground_state": {"method": "r²SCAN+U", "program": "dft", "energy_above_hull_meV_per_atom": 0, "magnetic_order": "antiferromagnetic"}, "notes_on_the_results": {"notes": ["Of the sites that DFT relaxed, the cheapest is O2.", "Relaxing moves the nearest atoms: 3 V by under 0.01 Å on average; 1 Ca by 0.05 Å outwards.", "The crystal's gap in r²SCAN+U is 1.22 eV, and the vacancy leaves no level deep in it, and no free electrons or holes. Its filled levels lie up to about 0.1 eV above the valence band, so any electrons that it frees lie there or lower.", "Taken as a simple anion's, the vacancy frees two electrons. A U can hold them on single atoms, so relaxations were started with them on chosen atoms, and with none chosen. In the lowest, they go partly to 1 V at 2.0 Å from the empty site. The moment within that atom's sphere is 1.8 μB, against 1.5 in the crystal. Every start ended in that state. Other placements may be lower.", "A learned potential (PET-OMat) gave DFT its first guesses, and found no other low minimum by pushing the atoms around this vacancy. Also relaxed: O3, 0.24 eV higher (its largest move is O's 0.10 Å and its highest filled level lies about 0.3 eV above the valence band); O1, 0.32 eV higher (its largest move is O's 0.09 Å and its highest filled level lies about 0.3 eV above the valence band); O4, 0.65 eV higher (its largest move is Ca's 0.06 Å).", "The remaining notes are on the crystal's structure and ground state.", "The crystal's relaxation began in space group Pnma with 28 atoms in the primitive cell, and didn't keep that symmetry."]}, "run_times": {"this_property": ["The learned potential PET-OMat, relaxations of a supercell with a vacancy (111 atoms, 4 defect positions): 77 s on 16 vCPUs (AMD EPYC).", "r²SCAN+U relaxation in a fixed cell, 13 runs (4 k-points, spin-polarised): from 1.9 min (112 atoms, 5 steps) to 7.2 min (111 atoms, 7 steps) on 16 vCPUs (AMD EPYC), summing to 44 min.", "r²SCAN+U single point, 3 runs (spin-polarised): from 18 s (56 atoms, 8 k-points) to 3.9 min (111 atoms, 16 k-points) on 16 vCPUs (AMD EPYC), summing to 4.6 min.", "Together these used 13 vCPU-hours.", "Its runs, timed or not, include those on the perfect crystal, but not any shared ones behind its element's energy."]}}